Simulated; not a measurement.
{"formula": "Ag5Ga7", "space_group": "C2/m", "property": "relaxed structure and formation energy", "method": {"name": "r²SCAN", "program": "dft", "known_error": "On alloys and other crystals with few anions or none in our tests, it missed measured formation enthalpies by 0.05 eV per atom and volumes by 1.5% on average. Its competing phases and elements may have used any of our builds. Put on one zero, their energies agreed within 0.13 meV per atom in nine of ten, but about one magnetic run in fifty ended in another state."}, "notes": ["DFT took every step of the relaxation. No distortion of lower symmetry was looked for, except any that an order of spins or orbitals brings, so the crystal may be unstable against one.", "The hull is built from a list of measured and predicted phases of these elements, in the same method. Most of those were relaxed by a learned potential and then loosely by DFT, which in a few left the potential's cell as it was.", "In our tests the cohesive energies of 22 transition metals missed by 0.4 eV per atom on average, and a compound carries its elements' errors in proportion.", "The states at the Fermi level are averaged over about 0.1 eV.", "A label such as Ag1 counts that element's sites, in the structure's order.", "The formation energy is relative to fcc Ag and α-Ga.", "Our list of phases has no other structure of this formula, so none was compared."], "structure": {"cell": {"a": 13.347, "b": 3.003, "c": 11.851, "beta": 112.61}, "sites": [["Ag", "2a", 0, 0, 0], ["Ag", "4i", 0.1637, 0, 0.3919], ["Ag", "4i", 0.2218, 0, 0.174], ["Ga", "2d", 0, 0.5, 0.5], ["Ga", "4i", 0.0408, 0, 0.7578], ["Ga", "4i", 0.173, 0, 0.6272], ["Ga", "4i", 0.3492, 0, 0.0385]], "relaxed_in": "r²SCAN", "before_relaxation": {"source": "a calculated one from the Alexandria database", "space_group": "C2/m", "cell": {"a": 13.375, "b": 2.975, "c": 13.161, "beta": 117.5}, "sites": [["Ag", "2a", 0, 0, 0], ["Ag", "4i", 0.1542, 0, 0.4105], ["Ag", "4i", 0.2379, 0, 0.1688], ["Ga", "2d", 0, 0.5, 0.5], ["Ga", "4i", 0.0497, 0, 0.7578], ["Ga", "4i", 0.1965, 0, 0.6389], ["Ga", "4i", 0.3525, 0, 0.0376]]}}, "values": {"formation_energy_eV_per_atom": 0.115, "energy_above_hull_meV_per_atom": 123, "cohesive_energy_eV_per_atom": 2.74, "band_gap_eV": 0.0, "states_at_fermi_level_per_eV_per_atom": 0.31, "unenhanced_sommerfeld_coefficient_mJ_per_K2_per_mol_of_atoms": 0.74, "density_g_per_cm3": 7.78, "volume_Å3_per_atom": 18.27, "magnetic_order": "none", "dimensions_of_bonding": 3, "is_polar": false, "nearest_neighbours_Å": {"Ag–Ga": 2.62, "Ga–Ga": 2.68}, "neighbours": {"Ag1": "6 Ga (4 at 2.69 and 2 at 3.12 Å) and 4 Ag (2 at 2.88 and 2 at 3.00 Å)", "Ag2": "6 Ga (4 at 2.62 to 2.74 and 2 at 3.29 Å) and 5 Ag (1 at 2.97, 2 at 3.00 and 2 at 3.10 Å)", "Ag3": "7 Ga (5 at 2.69 to 2.77 and 2 at 3.31 Å) and 4 Ag (1 at 2.88, 1 at 2.97 and 2 at 3.00 Å)", "Ga1": "10 Ga (4 at 2.68, 2 at 3.00 and 4 at 3.26 Å) and 4 Ag at 3.29 Å", "Ga2": "4 Ag (1 at 2.62, 1 at 3.12 and 2 at 3.31 Å) and 7 Ga at 2.74 to 3.26 Å", "Ga3": "5 Ga (2 at 2.68, 1 at 2.76 and 2 at 3.00 Å) and 5 Ag (2 at 2.69, 2 at 2.73 and 1 at 2.74 Å)", "Ga4": "5 Ag (2 at 2.69, 1 at 2.75 and 2 at 2.77 Å) and 6 Ga (2 at 2.74, 2 at 2.87 and 2 at 3.00 Å)"}, "lowest_mixture_of_other_formulas": [{"formula": "Ag3Ga", "space_group": "R3", "share_of_atoms": 0.556, "formation_energy_eV_per_atom": -0.014, "structure_is_by_analogy": true}, {"formula": "Ga", "share_of_atoms": 0.444}], "energy_above_that_mixture_meV_per_atom": 123}, "notes_on_the_results": {"notes": ["No lower state came from starting with parallel spins."]}, "run_times": {"relaxation_and_ground_state": ["The learned potential PET-MAD, first guess at the structure, which DFT may not use (12 atoms): 12 s on 4 vCPUs (Intel Xeon).", "r²SCAN single point, 2 runs (12 atoms, spin-polarised): 14 s (48 k-points) and 18 s (45 k-points) on 4 vCPUs (Intel Xeon).", "r²SCAN single point, 8 runs (12 atoms): from 5 s (225 k-points, light settings) to 17 s (432 k-points) on 16 vCPUs (Intel Xeon), summing to 92 s.", "r²SCAN relaxation, 5 runs (12 atoms): from 6 s (80 k-points, 2 steps) to 41 s (432 k-points, 5 steps) on 16 vCPUs (Intel Xeon), summing to 2.0 min.", "r²SCAN single point with band energies (12 atoms, 225 k-points, bands at 277 k-points): 25 s on 16 vCPUs (Intel Xeon).", "Together these used 66 vCPU-minutes."]}}